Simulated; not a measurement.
{"formula": "MgAl2Te2Se2", "space_group": "C2", "property": "Pockels effect", "method": {"name": "r²SCAN perturbation theory for χ⁽²⁾, the Raman tensors and the Born charges, and r²SCAN+rVV10 finite displacements for the vibrations at Γ, in a clamped cell at 0 K and at low optical frequency", "program": "The DFT code, with our own scripts for combining those by Veithen, Gonze and Ghosez's formula", "known_error": "In our tests on ten bulk crystals with gaps over 1.5 eV in r²SCAN, a main entry was typically 16% from the measured one and 0.6 to 1.3 times it, but three or four times off against films of AlN and GaN, and other entries were rougher."}, "notes": ["r is in Voigt's notation, with x along a, y along b and z normal to both. Symmetry gives the entries that aren't listed, and all change sign in the inverted crystal.", "Each largest value is over all polarisations of the light and directions of the field. The field's sense, which isn't given, is the one that makes r positive, and its parts' signs follow that.", "A field E changes the refractive index n by −n³rE/2.", "The electrons' and the ions' parts are given for the six largest entries only.", "The values leave out spin–orbit coupling.", "The remaining notes are on the crystal's structure and ground state.", "The gap in r²SCAN+rVV10 is typically 20 to 30% too narrow, by our tests.", "With spin–orbit coupling a gap in r²SCAN+rVV10 is usually too narrow, so it needn't be nearer the real one than the gap without."], "structure": {"cell": {"a": 8.35, "b": 11.125, "c": 5.927, "beta": 133.2}, "sites": [["Mg", "2a", 0, 0, 0], ["Al", "2a", 0, 0.4936, 0], ["Al", "2b", 0, 0.7287, 0.5], ["Te", "4c", 0.2256, 0.3515, 0.4817], ["Se", "4c", 0.2258, 0.6212, 0.984]], "relaxed_in": "r²SCAN+rVV10", "starting_structure": "a calculated one from the Open Quantum Materials Database"}, "values": {"largest_r_pm_per_V": 2.62, "largest_n3r_pm_per_V": 35.6, "largest_n3r_over_the_permittivity_along_the_field_pm_per_V": 4.46, "of_the_largest_r": {"light_polarised": "at θ = 85° from z and φ = 34° from x", "field": "at θ = 89° from z and φ = 42° from x", "electrons_part_pm_per_V": 2.57, "ions_part_pm_per_V": 0.05, "clamped_permittivity_along_the_field": 8.0, "vibrations_that_give_most": [{"frequency_cm-1": 105, "part_pm_per_V": 0.49, "kinetic_energy": "84% on Te"}, {"frequency_cm-1": 295, "part_pm_per_V": -0.26, "kinetic_energy": "75% on Al and 17% on Se"}, {"frequency_cm-1": 123, "part_pm_per_V": -0.25, "kinetic_energy": "84% on Se and 12% on Te"}]}, "r_pm_per_V": {"r12": -2.33, "r43": 2.21, "r61": -2.08, "r32": 1.75, "r22": -0.43, "r52": -0.36, "r41": -0.34, "r63": -0.26}, "electrons_parts_pm_per_V": {"r12": -2.17, "r43": 1.91, "r61": -2.15, "r32": 1.93, "r22": -0.31, "r52": -0.37}, "ions_parts_pm_per_V": {"r12": -0.16, "r43": 0.3, "r61": 0.07, "r32": -0.17, "r22": -0.11, "r52": 0.01}, "refractive_indices_for_light_polarised": {"at θ = 38° from z and φ = 0° from x": 2.376, "at θ = 52° from z and φ = 180° from x": 2.389, "along b": 2.394}}, "ground_state": {"method": "r²SCAN+rVV10", "program": "dft", "energy_above_hull_meV_per_atom": 14, "magnetic_order": "none"}, "notes_on_the_results": {"notes": ["The electrons' response keeps r²SCAN's own gap, which is about 2.5 eV on its k-mesh, though a mesh can miss the band edges. The cell is clamped, as above its acoustic resonances, so the part that a piezoelectric strain adds is left out.", "The product n³r is largest for about the same light and field as r.", "The ratio of n³r to the clamped permittivity along the field is largest for about the same light and field as r."]}, "run_times": {"this_property": ["r²SCAN DFPT Raman tensors and χ⁽²⁾ with their ground state (7 atoms, 4×4×4 k-mesh, 392-point k-mesh for the density and further k-points of its own for the field's response): 2.4 min on 16 vCPUs (AMD EPYC).", "r²SCAN+rVV10 finite-difference Γ-point phonons with their ground state (7 atoms, 75 k-points): 55 s on 16 vCPUs (AMD EPYC).", "r²SCAN DFPT permittivity and Born charges with their ground state (7 atoms, 75 k-points, further k-points of its own for the field's response): 32 s on 16 vCPUs (AMD EPYC).", "Together these used 61 vCPU-minutes."]}}